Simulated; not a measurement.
{"material": "NiSb on AlGaAs₂(001)", "family": "semiconductors under one contact", "design": {"semiconductor": "AlGaAs2", "face": "(001)", "contact": "NiSb"}, "name": "NiSb on AlGaAs₂(001)", "semiconductor": "AlGaAs2", "semiconductor_face": "(001)", "contact": "NiSb", "contact_structure": "NiAs type", "contact_space_group": "P6_3/mmc", "spin": "none, so any magnetic order is left out", "terminating_element": null, "segregated_element": null, "method": "Periodic cells of alternating semiconductor and contact, each with two interfaces and its own orientation of the contact, which takes the strain. The learned potential PET-MAD chose each cell's endings and arrangement. Our DFT code then relaxed all but the semiconductor's middle in r²SCAN (PAW, 480 eV). A barrier joins r²SCAN's Fermi level to the bulk's HSE06 band edges through the electrostatic potential in that middle, with spin–orbit coupling in the valence edge. It and the interface energy are means of the cell's two interfaces. The interface energy is against the bulk semiconductor and the strained contact, whose strain energy is the learned potential's, at the chemical potentials given, which are in the middle of any range that is left free, and against the pure element for any added atoms. That with no reservoir has each cell at the potentials that favour it least, of those that the two crystals allow with the difference between the two mixed elements held as given. A relaxation has settled once its forces are under 0.12 eV/Å and the next step promises under 0.03 eV, or once they are under 0.35 eV/Å and two steps have gained under 0.03 eV.", "check_against_measurements": {"summary": "The calculated electron barriers were compared with 84 published values, for cleanly laid metals and a few silicides on 16 semiconductors, and their difference between two semiconductors under one contact was 0.42 eV off (root mean square), or 0.38 eV without two partly finished cases. Diamond, SiC, GaN and ZnO were then set aside, as their barriers had been 0.6 to 1.2 eV off in separate checks of changing the contact, and on the other eleven it was 0.30 eV off, against 0.58 eV for predicting none, with barriers that were 0.16 eV too low on average, and nearly 0.4 eV on ZnS, ZnTe and CdTe. The difference between two contacts on one III–V crystal was worse than predicting none, and so was that between two nitrides or other such compounds on Si or Ge. On Ge, counting a later comparison, six of the seven contacts that were calculated under 0.35 eV measure 0.49 to 0.60. The ordered alloys, InAs, GaSb, AlSb, AlP, BP, BAs, BeTe, CdSe, the polar faces of CdS, compound contacts on any of these but Si and Ge, hole barriers, interface energies and the effect of changing the face are unchecked.", "properties": {"electron barrier": {"bar": "missed, with an error in a change of 0.42 eV, against a bar of 0.40 and 1.50 for predicting no change, once two partly finished cases are counted", "least_change_taken_as_resolved": "0.45 eV"}}, "failed": {"a barrier's change between two contacts on one III–V crystal": "an error in a change of 0.22 eV, against a bar of 0.40 and 0.17 for predicting no change", "a barrier's change between two nitrides or other such compounds on Si or Ge": "an error in a change of 0.36 eV, against a bar of 0.40 and 0.26 for predicting no change"}}, "notes": ["with one cell, the barrier is that of the arrangement found, and another search could give a different one", "arsenic's chemical potential is against its layers as r²SCAN relaxed them, which lie much further apart than in grey arsenic", "every interface is clean and at 0 K; the search lets the outer 3 to 4 Å of each crystal mix, which for a reactive metal can take up most or all of the contact, as that may be only 11 Å thick", "the search is short and can miss the lowest arrangement, and the barriers have no image lowering or band bending", "the k-mesh is shifted to leave out the zone's centre, so states at a band's very edge aren't sampled; a negative barrier means that the Fermi level lies in the band, and its size is rough", "VASP supplied the band edges' small steps from the k-mesh to the true extrema, and the spin–orbit shift", "the two mixed elements' chemical potentials differ as the energies of formation of AlAs and GaAs do, or as nearly as the contact allows", "AlGaAs₂ is an ordered crystal, which stands for the alloy with equal parts", "a parent compound's calculated gap is 0.2 to 0.4 eV too narrow, so this crystal's is probably narrower than the real alloy's"], "caution": "Some of these results are doubtful; see the notes after them.", "electron_barrier_eV": 1.13, "hole_barrier_eV": 0.61, "hse06_band_gap_eV": 1.74, "interface_energy_J_per_m2": 0.95, "interface_energy_with_no_reservoir_J_per_m2": 1.28, "values_are": "means over the cells", "cells_without_a_result": 0, "barrier_standard_error_eV": 0.14, "barrier_standard_error_is": "from the 0.14 eV by which such a contact's cells usually scatter", "chemical_potentials_against_the_elements_eV": {"Al": -0.79, "Ga": -0.45, "As": -0.45, "Ni": -0.25, "Sb": -0.25}, "cells": [{"contact_face": "(10-11)", "contact_strains_percent": [2.1, -2.0], "area_angstrom2": 96.7, "formula": "Al24As48Ga30Ni35Sb40", "electron_barrier_eV": 1.13, "hole_barrier_eV": 0.61, "interface_energy_J_per_m2": 0.95, "k_mesh": [4, 2, 1], "largest_force_eV_per_angstrom": 0.035, "relaxation_settled": true, "thickest_mixed_layer_angstrom": 0.0, "contact_atoms": 75, "contact_atoms_over_3.6_angstrom_from_the_semiconductors": 56, "structure_from_the_learned_potential": {"lattice_angstrom": [[8.029, 0.0, 0.0], [0.0, 12.044, 0.0], [1.507, 1.102, 38.65]], "species": ["Sb", "Sb", "Sb", "Sb", "Ni", "Ni", "Sb", "Sb", "Ni", "Ni", "Sb", "Sb", "Ni", "Ni", "Ni", "Ni", "Ni", "Ni", "Sb", "Sb", "Sb", "Sb", "Ni", "Ni", "Sb", "Sb", "Sb", "Sb", "Ga", "Ga", "Ga", "Ga", "Ga", "Ga", "As", "As", "As", "As", "As", "As", "Al", "Al", "Al", "Al", "Al", "Al", "As", "As", "As", "As", "As", "As", "Ga", "Ga", "Ga", "Ga", "Ga", "Ga", "As", "As", "As", "As", "As", "As", "Al", "Al", "Al", "Al", "Al", "Al", "As", "As", "As", "As", "As", "As", "Ga", "Ga", "Ga", "Ga", "Ga", "Ga", "As", "As", "As", "As", "As", "As", "Al", "Al", "Al", "Al", "Al", "Al", "As", "As", "As", "As", "As", "As", "Ga", "Ga", "Ga", "Ga", "Ga", "Ga", "As", "As", "As", "As", "As", "As", "Al", "Al", "Al", "Al", "Al", "Al", "As", "As", "As", "As", "As", "As", "Ga", "Ga", "Ga", "Ga", "Ga", "Ga", "Sb", "Sb", "Sb", "Sb", "Sb", "Ni", "Ni", "Sb", "Sb", "Sb", "Ni", "Ni", "Ni", "Ni", "Ni", "Sb", "Sb", "Sb", "Ni", "Ni", "Ni", "Ni", "Sb", "Sb", "Sb", "Sb", "Sb", "Ni", "Ni", "Ni", "Ni", "Sb", "Sb", "Sb", "Sb", "Ni", "Ni", "Ni", "Ni", "Sb", "Sb", "Sb", "Sb", "Ni", "Ni", "Ni", "Ni"], "cartesian_positions_angstrom": [[4.508, 0.772, -18.107], [0.493, 0.775, -18.109], [2.514, 6.774, -18.029], [6.528, 6.775, -18.029], [6.53, 2.424, -17.919], [2.515, 2.424, -17.919], [6.511, 10.111, -17.777], [2.494, 10.112, -17.778], [0.485, 8.436, -17.893], [4.499, 8.44, -17.871], [4.526, 4.066, -17.62], [0.511, 4.068, -17.622], [0.526, 6.374, -16.403], [4.541, 6.372, -16.401], [2.484, 0.374, -16.437], [6.498, 0.374, -16.437], [6.494, 10.19, -15.295], [2.478, 10.191, -15.296], [6.512, 2.679, -15.319], [2.497, 2.679, -15.319], [4.504, 8.664, -15.205], [0.49, 8.664, -15.215], [4.53, 4.217, -15.032], [0.516, 4.218, -15.033], [0.458, 11.749, -14.892], [4.473, 11.748, -14.891], [6.619, 5.818, -14.685], [2.605, 5.817, -14.684], [3.609, 7.759, -12.826], [7.622, 7.764, -12.831], [4.201, 3.354, -12.753], [0.186, 3.355, -12.754], [0.149, 0.844, -12.501], [4.163, 0.844, -12.5], [2.163, 3.983, -11.382], [6.178, 3.983, -11.382], [1.677, 8.009, -11.386], [5.694, 8.008, -11.385], [6.156, 0.064, -11.312], [2.141, 0.064, -11.312], [1.966, 5.981, -9.976], [5.981, 5.981, -9.975], [5.963, 10.056, -9.98], [1.948, 10.057, -9.98], [6.117, 2.052, -9.862], [2.102, 2.052, -9.862], [7.997, 6.009, -8.546], [3.982, 6.009, -8.546], [3.965, 10.04, -8.552], [7.98, 10.04, -8.552], [4.096, 2.027, -8.466], [0.082, 2.027, -8.466], [-0.003, 8.025, -7.123], [4.012, 8.025, -7.123], [4.014, 12.045, -7.095], [8.028, 12.045, -7.095], [4.019, 4.029, -7.074], [8.034, 4.029, -7.074], [6.022, -0.008, -5.665], [6.027, 4.024, -5.652], [6.02, 8.03, -5.683], [2.008, -0.008, -5.665], [2.013, 4.024, -5.652], [2.006, 8.03, -5.684], [6.022, 10.037, -4.256], [6.022, 2.007, -4.256], [6.022, 6.022, -4.256], [2.007, 10.037, -4.256], [2.007, 2.007, -4.256], [2.007, 6.022, -4.256], [0.0, 10.037, -2.844], [0.0, 2.007, -2.844], [0.0, 6.022, -2.844], [4.015, 10.037, -2.844], [4.015, 2.007, -2.844], [4.015, 6.022, -2.844], [0.0, 0.0, -1.422], [8.029, 4.015, -1.422], [8.029, 8.029, -1.422], [4.015, 12.044, -1.422], [4.015, 4.015, -1.422], [4.015, 8.029, -1.422], [6.022, 0.0, 0.0], [6.022, 4.015, 0.0], [6.022, 8.029, 0.0], [2.007, 0.0, 0.0], [2.007, 4.015, 0.0], [2.007, 8.029, 0.0], [6.022, 10.037, 1.411], [6.022, 2.007, 1.411], [6.022, 6.022, 1.411], [2.007, 10.037, 1.411], [2.007, 2.007, 1.411], [2.007, 6.022, 1.411], [0.0, 10.037, 2.822], [0.0, 2.007, 2.822], [0.0, 6.022, 2.822], [4.015, 10.037, 2.822], [4.015, 2.007, 2.822], [4.015, 6.022, 2.822], [0.0, 0.0, 4.245], [8.029, 4.015, 4.245], [8.029, 8.029, 4.245], [4.015, 12.044, 4.245], [4.015, 4.015, 4.245], [4.015, 8.029, 4.245], [6.023, -0.007, 5.689], [6.022, 4.037, 5.675], [6.022, 7.984, 5.658], [2.008, 0.036, 5.644], [2.008, 3.98, 5.671], [2.007, 8.028, 5.7], [6.022, 9.969, 7.053], [2.007, 10.112, 7.053], [6.024, 2.042, 7.075], [2.004, 5.966, 7.077], [2.008, 1.986, 7.12], [6.02, 6.022, 7.133], [4.014, 10.038, 8.454], [8.029, 10.039, 8.454], [4.028, 2.01, 8.533], [8.019, 2.007, 8.534], [3.994, 5.986, 8.557], [0.014, 5.986, 8.557], [3.259, 8.053, 9.69], [0.754, 8.053, 9.689], [4.763, 12.013, 9.748], [7.281, 12.012, 9.751], [0.015, 3.981, 10.006], [3.987, 3.981, 10.007], [2.002, 2.463, 11.927], [6.018, 2.428, 11.971], [4.012, 8.575, 12.199], [-0.0, 8.571, 12.197], [4.028, 11.644, 12.35], [-0.001, 4.075, 12.323], [4.009, 4.074, 12.324], [8.024, 11.647, 12.352], [6.02, 5.61, 12.528], [2.006, 5.631, 12.548], [6.026, 10.116, 12.58], [6.021, 7.866, 13.682], [4.015, 1.896, 13.638], [8.016, 1.898, 13.64], [2.008, 7.974, 13.69], [4.011, 4.208, 14.864], [8.029, 4.208, 14.864], [2.004, 10.21, 14.873], [3.995, 11.841, 15.013], [0.011, 11.842, 15.015], [6.022, 5.843, 15.146], [2.007, 5.849, 15.144], [6.02, 10.189, 15.025], [2.003, 1.505, 15.234], [6.016, 1.471, 15.245], [0.009, 7.492, 15.342], [4.006, 7.492, 15.342], [2.005, 3.758, 16.514], [6.02, 3.746, 16.505], [3.994, 9.783, 16.554], [8.047, 9.783, 16.554], [8.024, 12.095, 17.651], [4.002, 12.095, 17.65], [2.013, 6.047, 17.741], [6.027, 6.042, 17.737], [2.003, 1.674, 17.881], [6.017, 1.674, 17.893], [4.017, 7.698, 17.975], [8.033, 7.698, 17.975], [8.024, 3.325, 18.142], [4.011, 3.325, 18.142], [2.009, 9.341, 18.154], [6.024, 9.321, 18.191], [4.025, 5.62, 19.365], [8.036, 5.62, 19.365], [6.009, 11.639, 19.304], [1.994, 11.646, 19.309]]}, "structure_relaxed_in_r2scan": {"lattice_angstrom": [[8.029, 0.0, 0.0], [0.0, 12.044, 0.0], [1.495, 1.085, 38.656]], "species": ["Sb", "Sb", "Sb", "Sb", "Ni", "Ni", "Sb", "Sb", "Ni", "Ni", "Sb", "Sb", "Ni", "Ni", "Ni", "Ni", "Ni", "Ni", "Sb", "Sb", "Sb", "Sb", "Ni", "Ni", "Sb", "Sb", "Sb", "Sb", "Ga", "Ga", "Ga", "Ga", "Ga", "Ga", "As", "As", "As", "As", "As", "As", "Al", "Al", "Al", "Al", "Al", "Al", "As", "As", "As", "As", "As", "As", "Ga", "Ga", "Ga", "Ga", "Ga", "Ga", "As", "As", "As", "As", "As", "As", "Al", "Al", "Al", "Al", "Al", "Al", "As", "As", "As", "As", "As", "As", "Ga", "Ga", "Ga", "Ga", "Ga", "Ga", "As", "As", "As", "As", "As", "As", "Al", "Al", "Al", "Al", "Al", "Al", "As", "As", "As", "As", "As", "As", "Ga", "Ga", "Ga", "Ga", "Ga", "Ga", "As", "As", "As", "As", "As", "As", "Al", "Al", "Al", "Al", "Al", "Al", "As", "As", "As", "As", "As", "As", "Ga", "Ga", "Ga", "Ga", "Ga", "Ga", "Sb", "Sb", "Sb", "Sb", "Sb", "Ni", "Ni", "Sb", "Sb", "Sb", "Ni", "Ni", "Ni", "Ni", "Ni", "Sb", "Sb", "Sb", "Ni", "Ni", "Ni", "Ni", "Sb", "Sb", "Sb", "Sb", "Sb", "Ni", "Ni", "Ni", "Ni", "Sb", "Sb", "Sb", "Sb", "Ni", "Ni", "Ni", "Ni", "Sb", "Sb", "Sb", "Sb", "Ni", "Ni", "Ni", "Ni"], "cartesian_positions_angstrom": [[4.509, 0.791, -18.108], [0.494, 0.794, -18.104], [2.522, 6.779, -18.045], [6.536, 6.779, -18.044], [6.521, 2.43, -17.915], [2.508, 2.43, -17.916], [6.527, 10.104, -17.785], [2.51, 10.106, -17.786], [0.512, 8.442, -17.934], [4.522, 8.446, -17.914], [4.525, 4.077, -17.651], [0.511, 4.075, -17.651], [0.52, 6.378, -16.42], [4.535, 6.376, -16.415], [2.493, 0.368, -16.464], [6.506, 0.369, -16.463], [6.498, 10.192, -15.307], [2.485, 10.19, -15.308], [6.504, 2.646, -15.289], [2.492, 2.645, -15.288], [4.505, 8.658, -15.218], [0.487, 8.659, -15.224], [4.52, 4.219, -15.074], [0.505, 4.219, -15.076], [0.467, 11.733, -14.903], [4.479, 11.737, -14.901], [6.609, 5.79, -14.698], [2.593, 5.79, -14.698], [3.592, 7.757, -12.83], [7.61, 7.765, -12.833], [4.211, 3.379, -12.775], [0.197, 3.38, -12.777], [0.149, 0.853, -12.498], [4.163, 0.852, -12.497], [2.166, 3.979, -11.377], [6.182, 3.979, -11.378], [1.67, 8.015, -11.377], [5.686, 8.015, -11.38], [6.157, 0.045, -11.312], [2.143, 0.046, -11.311], [1.962, 5.982, -9.972], [5.978, 5.983, -9.973], [5.961, 10.054, -9.961], [1.946, 10.055, -9.959], [6.116, 2.036, -9.863], [2.1, 2.036, -9.862], [7.992, 6.011, -8.542], [3.978, 6.011, -8.543], [3.964, 10.034, -8.538], [7.978, 10.034, -8.538], [4.094, 2.023, -8.462], [0.079, 2.023, -8.461], [-0.005, 8.022, -7.115], [4.01, 8.021, -7.115], [4.013, 12.041, -7.091], [8.027, 12.041, -7.09], [4.02, 4.029, -7.075], [8.034, 4.029, -7.075], [6.021, -0.008, -5.669], [6.027, 4.024, -5.66], [6.017, 8.029, -5.684], [2.007, -0.008, -5.67], [2.012, 4.023, -5.66], [2.003, 8.029, -5.684], [6.022, 10.037, -4.256], [6.022, 2.007, -4.256], [6.022, 6.022, -4.256], [2.007, 10.037, -4.256], [2.007, 2.007, -4.256], [2.007, 6.022, -4.256], [0.0, 10.037, -2.844], [0.0, 2.007, -2.844], [0.0, 6.022, -2.844], [4.015, 10.037, -2.844], [4.015, 2.007, -2.844], [4.015, 6.022, -2.844], [0.0, 0.0, -1.422], [8.029, 4.015, -1.422], [8.029, 8.029, -1.422], [4.015, 12.044, -1.422], [4.015, 4.015, -1.422], [4.015, 8.029, -1.422], [6.022, 0.0, 0.0], [6.022, 4.015, 0.0], [6.022, 8.029, 0.0], [2.007, 0.0, 0.0], [2.007, 4.015, 0.0], [2.007, 8.029, 0.0], [6.022, 10.037, 1.411], [6.022, 2.007, 1.411], [6.022, 6.022, 1.411], [2.007, 10.037, 1.411], [2.007, 2.007, 1.411], [2.007, 6.022, 1.411], [0.0, 10.037, 2.822], [0.0, 2.007, 2.822], [0.0, 6.022, 2.822], [4.015, 10.037, 2.822], [4.015, 2.007, 2.822], [4.015, 6.022, 2.822], [0.0, 0.0, 4.245], [8.029, 4.015, 4.245], [8.029, 8.029, 4.245], [4.015, 12.044, 4.245], [4.015, 4.015, 4.245], [4.015, 8.029, 4.245], [6.022, -0.009, 5.684], [6.022, 4.035, 5.671], [6.022, 7.988, 5.656], [2.008, 0.035, 5.636], [2.008, 3.981, 5.667], [2.008, 8.028, 5.699], [6.023, 9.972, 7.061], [2.01, 10.113, 7.054], [6.024, 2.038, 7.078], [2.008, 5.964, 7.086], [2.01, 1.987, 7.116], [6.023, 6.021, 7.129], [4.012, 10.046, 8.454], [8.036, 10.046, 8.453], [4.025, 1.999, 8.54], [8.024, 2.002, 8.538], [4.006, 5.992, 8.561], [0.011, 5.994, 8.562], [3.258, 8.059, 9.69], [0.761, 8.06, 9.693], [4.778, 12.005, 9.76], [7.276, 12.007, 9.752], [0.013, 3.984, 10.005], [4.011, 3.983, 10.004], [2.008, 2.495, 11.981], [6.022, 2.465, 12.007], [4.01, 8.573, 12.211], [0.012, 8.58, 12.21], [3.951, 11.631, 12.364], [0.003, 4.08, 12.326], [4.017, 4.079, 12.324], [8.086, 11.631, 12.363], [6.024, 5.657, 12.475], [2.01, 5.671, 12.491], [6.016, 10.147, 12.545], [6.027, 7.89, 13.694], [4.024, 1.902, 13.64], [8.019, 1.903, 13.641], [2.008, 7.977, 13.724], [4.01, 4.21, 14.866], [8.03, 4.21, 14.866], [2.004, 10.207, 14.904], [4.0, 11.85, 15.041], [0.011, 11.85, 15.038], [6.02, 5.841, 15.118], [2.006, 5.846, 15.123], [6.022, 10.204, 14.99], [2.005, 1.502, 15.261], [6.019, 1.469, 15.253], [0.002, 7.489, 15.328], [4.013, 7.488, 15.326], [2.004, 3.75, 16.5], [6.021, 3.736, 16.487], [4.007, 9.782, 16.55], [8.037, 9.782, 16.551], [8.024, 12.086, 17.668], [3.995, 12.086, 17.668], [2.006, 6.041, 17.728], [6.021, 6.028, 17.72], [2.0, 1.687, 17.918], [6.014, 1.679, 17.911], [4.004, 7.7, 17.955], [8.015, 7.7, 17.956], [8.02, 3.334, 18.131], [4.008, 3.335, 18.13], [2.004, 9.342, 18.126], [6.017, 9.325, 18.17], [4.02, 5.614, 19.343], [8.034, 5.613, 19.344], [6.002, 11.638, 19.286], [1.988, 11.642, 19.293]]}}], "notes_on_the_results": {"notes": ["the search could add or remove atoms at the chemical potentials given, as if from a reservoir, and the interface energy includes what that gained; had the two crystals been their only source, with pure elements left over or the alloy's proportions shifted, the same cells would give 1.28 J/m², or less if those elements reacted in turn", "along (001) this ordered alloy is a stack of pure planes, and the search tried only three of each face's four endings, so which parent compound's layer meets the contact, and a surplus of up to a plane, may come from that limit or from only a slight preference"]}, "run_times": ["structure search with the learned potential PET-MAD (177 atoms): 782 s on 16 vCPUs (AMD EPYC).", "r²SCAN relaxation in our DFT code (177 atoms): 256 s on 16 vCPUs (AMD EPYC).", "r²SCAN single point in our DFT code (177 atoms): 1,128 s on 60 vCPUs (Intel Xeon)."]}